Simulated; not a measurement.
{"formula": "SrS3", "space_group": "Aea2", "property": "point defect", "of": {"defect": "interstitial H"}, "method": {"name": "HSE06 supercell at one k-point, with the atoms held where r²SCAN+rVV10 left them after a search in PBEsol, and corrected for its size", "program": "VASP 6.6.1, with our DFT code for the band gap and the permittivities, and pydefect 0.10.1 for the correction", "known_error": "This sort of defect wasn't checked systematically, but donors' levels deeper than 0.1 eV were 0.3 eV from measured ones on average, and anion vacancies' 0.5 eV; it binds localised holes less deeply than our study in r²SCAN, by up to 2 eV in the widest gaps."}, "notes": ["Charges from +1 to −1 were calculated, in a supercell of 48 atoms whose images lie 10.6 Å apart. There, at one mean-value k-point, away from Γ, VASP relaxed 13 defect structures with PBEsol, and then, with r²SCAN+rVV10, the best at each charge that the defect held. A relaxation stops, often at its first step in the second functional, once it is predicted to gain under 4 meV more in the first or 8 meV in the second, and that gain is counted. One that runs out of steps may have up to 50 meV left. The size correction (after Kumagai and Oba) uses a static permittivity of 8.0 to 15.8 by axis.", "Only its likeliest places were calculated, so a lower one may have been missed. Only the nearest neighbours are listed, so longer bonds may be left out.", "The remaining notes are on the crystal's structure and ground state.", "A real form can lie above another if it is made at high pressure or temperature. DFT can also misrank two forms, as r²SCAN puts rutile above anatase, and hcp Co above bcc.", "The gap in r²SCAN+rVV10 is typically 20 to 30% too narrow, by our tests."], "caution": "Some of these results are doubtful; see the notes after them.", "values": {"host_band_gap_eV": 2.02, "stable_charges": null, "transition_levels": [{"charges": "+1/-1", "above_valence_band_eV": null, "below_conduction_band_eV": null}]}, "structure": {"cell": {"a": 6.825, "b": 8.121, "c": 7.088}, "sites": [["Sr", "4a", 0, 0, 0], ["S", "4a", 0, 0, 0.4635], ["S", "8b", 0.1394, 0.1673, 0.6405]], "relaxed_in": "r²SCAN+rVV10", "starting_structure": "a calculated one from the Materials Project"}, "ground_state": {"method": "r²SCAN+rVV10", "program": "our DFT code", "energy_above_hull_meV_per_atom": 22, "magnetic_order": "none"}, "notes_on_the_results": {"notes": ["VASP then ran HSE06 on three of the defect's structures and on the perfect cell, with the atoms held. Those are the states that were stable in r²SCAN or might become so, and the hybrid hasn't tested any other charge. The valence-band top is the perfect cell's highest level, moved by r²SCAN's step from its k-point to the true top, and the gap of 2.0 eV is HSE06's by our DFT code.", "As the Fermi level rises through the gap, the defect's charge seems to go from +1 to −1. (+1/−1) isn't settled: at a charge of 0, the study in r²SCAN, with self-interaction taken out, traps its hole, and the hybrid binds it less than that study does, and by under 0.6 eV if at all, on a structure from that study. Whatever that state's energy, the charges +1 and −1 cross 0.24 eV above the valence-band top and 1.78 eV below the conduction-band bottom, so the acceptor level is at least that deep. The charge of +1 may not be stable at all, since the state at a charge of 0 may lie lower.", "Counting from the valence-band top, the study from r²SCAN+rVV10's energies, in the same gap, has (+1/0) unsettled at 0.07 eV; (0/−1) at 0.30 eV. That study's energy at a charge of 0 isn't plain r²SCAN's, whose self-interaction tends to spread a carrier. The trapped hole's energy is taken from its orbital, as calculated in the same structure without that carrier.", "At a charge of +1, it has 1 S at 1.47 Å. At a charge of −1, it has 1 S at 1.35 Å, and one S atom has moved 1.0 Å off its site.", "These further numbers aren't settled. A state at a charge of 0 isn't counted, since a carrier is bound less than in r²SCAN with its self-interaction taken out. If it is counted, then by HSE06's own states, at +1, 0 and −1, the metastable (0/−1) lies 0.12 eV above the valence-band top.", "The remaining notes are on the crystal's structure and ground state.", "Another structure of this formula, one built by analogy with a form of BaS₃, in space group P-42_1m, lies 10 meV per atom below the crystal."]}, "run_times": {"this_property": ["Our DFT code, r²SCAN single point, 2 runs (8 atoms): 5 s (60 k-points) and 8 s (192 k-points) on 4 vCPUs.", "Our DFT code, r²SCAN single point with band energies (8 atoms, 60 k-points, bands at 79 k-points): 7 s on 16 vCPUs (Intel Xeon).", "Our DFT code, r²SCAN single point with band energies (8 atoms, 60 k-points, bands at 15 k-points): 7 s on 4 vCPUs (AMD EPYC 9R45).", "Our DFT code, HSE06 single point with band energies (8 atoms, 108 k-points, bands at 2 k-points): 58 s on 16 vCPUs (AMD EPYC).", "Our DFT code, r²SCAN single point with band energies (8 atoms, 108 k-points, bands at 4 k-points): 9 s on 4 vCPUs (AMD EPYC).", "Our DFT code, r²SCAN DFPT Γ-point phonons, permittivity and Born charges with their ground state (8 atoms, 128 k-points, further k-points of its own for the field's response): 31 s on 16 vCPUs (AMD EPYC).", "Our DFT code, r²SCAN DFPT Γ-point phonons with their ground state (8 atoms, 500 k-points): 40 s on 16 vCPUs (AMD EPYC).", "pydefect, finite-size charge corrections, 24 runs: 1 to 4 s each on 4 vCPUs, summing to 64 s.", "Its runs, timed or not, include those on the perfect crystal, and the semilocal search for the defect's structures."]}}